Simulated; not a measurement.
{"formula": "LaInGa", "space_group": "P3m1", "property": "Bader charges", "method": {"name": "r²SCAN, with Bader's analysis of the density", "program": "our DFT code", "known_error": "In our tests on over 100 crystals, our DFT code's and VASP's mean charges of an element differed by 0.01 e in the median, and by about 0.3 e at most, in perchlorates, where our DFT code's match a calculation with all the electrons."}, "notes": ["A Bader charge is not an oxidation state: in a salt it's usually smaller, and in an alloy it also counts how the atoms share the space.", "Our own script averages the atoms' charges, and gives any maximum of the density on a bond between two like atoms of a non-metal or metalloid to those atoms.", "Electrons between the atoms, as in an electride, count as an atom's unless the density has a maximum there."], "values": {"mean_charges_e": {"La": 1.45, "In": -0.68, "Ga": -0.77}, "mean_basin_volumes_Å3": {"La": 25.3, "In": 29.6, "Ga": 25.9}}, "structure": {"cell": {"a": 4.539, "c": 4.531}, "sites": [["La", "1a", 0, 0, 0], ["In", "1b", "1/3", "2/3", 0.4775], ["Ga", "1c", "2/3", "1/3", 0.5699]], "relaxed_in": "r²SCAN", "starting_structure": "a calculated one from the Alexandria database"}, "ground_state": {"method": "r²SCAN", "program": "our DFT code", "energy_above_hull_meV_per_atom": 39, "magnetic_order": "none"}, "run_times": {"this_property": ["Our DFT code, r²SCAN single point with Bader charges (3 atoms, 15×15×15 k-mesh): 31 s on 4 vCPUs (AMD EPYC)."]}}